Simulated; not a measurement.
{"formula": "NaTc12Br25", "space_group": "P-1", "property": "band gap", "method": {"name": "HSE06, without phonons or spin–orbit coupling, but for the values that name the coupling", "program": "dft", "known_error": "We have no test on such crystals, and in our tests on other compounds of early transition metals HSE06 was usually wider than the measured gap, mostly an edge of absorption, by 0.4 to 1.0 eV."}, "notes": ["Coordinates of k are in the reciprocal axes of the conventional cell."], "structure": {"cell": {"a": 9.514, "b": 10.536, "c": 11.236, "alpha": 83.9, "beta": 74.32, "gamma": 87}, "sites": [["Na", "1a", 0, 0, 0], ["Tc", "2i", 0.2513, 0.1178, 0.2799], ["Tc", "2i", 0.2654, 0.2984, 0.428], ["Tc", "2i", 0.3257, 0.2524, 0.1206], ["Tc", "2i", 0.3426, 0.4312, 0.266], ["Tc", "2i", 0.4304, 0.7268, 0.8091], ["Tc", "2i", 0.4925, 0.1412, 0.3532], ["Br", "1e", 0.5, 0.5, 0], ["Br", "2i", 0.0311, 0.2179, 0.412], ["Br", "2i", 0.0927, 0.957, 0.2332], ["Br", "2i", 0.1281, 0.4154, 0.6036], ["Br", "2i", 0.1391, 0.4287, 0.1645], ["Br", "2i", 0.1578, 0.7444, 0.8848], ["Br", "2i", 0.23, 0.2066, 0.9405], ["Br", "2i", 0.2685, 0.6525, 0.3149], ["Br", "2i", 0.2901, 0.9744, 0.5916], ["Br", "2i", 0.4056, 0.5261, 0.7206], ["Br", "2i", 0.435, 0.8447, 0.9862], ["Br", "2i", 0.4463, 0.9505, 0.26], ["Br", "2i", 0.4714, 0.2788, 0.524]], "relaxed_in": "r²SCAN+rVV10", "starting_structure": "a measured one from the Crystallography Open Database"}, "values": {"band_gap_eV": 1.75, "gap_type": "direct", "valence_top_at": "zone-boundary point k = (0, 0.5, 0)", "conduction_bottom_at": "zone-boundary point k = (0, 0.5, 0)", "least_direct_gap_eV": 1.75, "band_gap_with_spin_orbit_eV": 1.73}, "ground_state": {"method": "r²SCAN+rVV10", "program": "dft", "energy_above_hull_meV_per_atom": 0, "band_gap_eV": 1.2, "magnetic_order": "none"}, "notes_on_the_results": {"notes": ["The valence bands are as high at the zone-boundary point k = (0, 0.5, 0.5), to within 0.01 eV.", "The conduction bands are as low at a point near k = (0.17, 0.22, −0.29), to within 0.01 eV.", "The gap with spin–orbit coupling is HSE06's, less the 0.02 eV that the coupling takes from the gap in r²SCAN on this structure."]}, "run_times": {"this_property": ["HSE06 single point with band energies (38 atoms, 6 k-points, bands at 7 k-points): 56 s on 32 vCPUs (AMD EPYC).", "r²SCAN single point, 2 runs (38 atoms): 11 s (12 k-points) and 23 s (36 k-points) on 16 vCPUs (AMD EPYC).", "r²SCAN single point with band energies, 2 runs (38 atoms, 12 k-points): 47 s (bands at 52 k-points) and 63 s (bands at 69 k-points) on 16 vCPUs (AMD EPYC).", "r²SCAN+SOC single point with band energies (38 atoms, 12 k-points, with a search for the band edges over many further k-points): 74 s on 16 vCPUs (AMD EPYC).", "Together these used 88 vCPU-minutes.", "Of these, the runs added for a study of the band edges with spin–orbit coupling (methods run: r²SCAN, r²SCAN+SOC) used 58 vCPU-minutes.", "A calculation may also rest on runs that weren't added for it."]}}